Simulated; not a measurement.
{"material": "amorphous SiO₂/largely crystalline HfO₂ with an oxide layer of Be, at 10.9×10¹⁴ cations/cm²", "family": "thinner and thicker dipole layers between amorphous silica and largely crystalline hafnia", "design": {"dopant": "Be", "codopant": null, "share": 50, "cations": 12}, "added_cations_1e14_per_cm2": {"Be": 10.88}, "method": "Learned potentials made this structure. NEP89 quenched the two films, and PET-MAD relaxed them, and then, with every mass set to 25 u, melted the middle of the stack at 5000 K, held it at 3200 K for 4.5 ps, cooled it to 1400 K in 9 ps and then to 100 K, and relaxed it. r²SCAN at 500 eV (PAW, Γ point, dipole correction) then relaxed it for up to 12 steps, towards 0.12 eV/Å. Atoms tagged 0 stayed where the potentials put them, and those tagged 2 moved as one body. The undoped stacks' and crystalline oxides' values were calculated beforehand in the DFT code, with the same PAW files. A threshold shift is the vacuum step of a blank, which is the same stack with a layer of HfO₂, less this stack's. The blank's layer has as many cations as this one. What HSE06 adds to the blank is taken from a blank with eight. No cell was tested for whether bonds still join the silica to the hafnia.", "check_against_measurements": "At this dose the method failed its check. With La, Al and Y, mean shifts from the blank were 0.37 V off, where predicting no shift gives 0.29, though the three came out in the measured order. From the stack with no layer, which wasn't the check's zero, they were 0.20 V off. The measured values were interpolated or scaled from other doses, and the other elements and quantities are unchecked at this one. No measured shift was compared for Be.", "limits": "There is no silicon channel, gate metal or fixed charge, and the layer was put at the interface by hand. The potentials have no explicit long-range electrostatics. PET-MAD's energies favour large dipoles more than r²SCAN's do, so it probably exaggerates differences between layers. The slab's free faces can set its gap. The melt's height is fixed by an assumed volume for each oxide, which the added thickness mostly repeats.", "note": "This is one small glass. Its step scatters from glass to glass by 0.6 to 1.2 V, depending on the layer, so only the mean of many is a prediction. A state's shares are as the DFT code divides it among the atoms, and another division would give other shares.", "zero_of_the_shifts": "The blank only adds HfO₂ to HfO₂, which should shift nothing, yet its vacuum step lies 0.41 ± 0.05 V from that of the stack with no layer, for an unknown cause. So the zero of these shifts is unsure by about that much, and those from the blank were mostly more negative than the measured ones. This layer's mean shift is negative from the blank and positive from the stack with no layer, so the calculation doesn't show which way it moves a threshold.", "threshold_shift_of_all_cells_V": {"mean": -0.054, "standard_error": 0.084, "cells": 128, "mean_from_the_stack_with_no_layer": 0.356}, "r2SCAN": {"vacuum_step_hafnia_less_silica_eV": -1.889, "slab_gap_eV": 4.058, "highest_filled_state_shares": {"Si": 0.03, "O": 0.95, "Hf": 0.0, "Be": 0.02}, "lowest_empty_state_shares": {"Si": 0.0, "O": 0.4, "Hf": 0.59, "Be": 0.01}, "threshold_shift_V": 0.284, "largest_force_left_eV_per_angstrom": 0.089, "dopants": {"Be": {"effective_coordination_number": 3.18, "oxygen_bond_angstrom": 1.575, "share_of_its_oxygens_on_Si": 0.54, "share_of_its_oxygens_on_Hf": 0.54}}, "Si_O_Si_bridges": 40, "oxygens_on_one_Si": 16, "O_O_bonds": 0}, "structure_from_the_learned_potentials": {"cell_angstrom": [10.5, 10.5, 28.0], "elements": "Si Si Si O Si O Si O O O O Si Si Si Si O O Si O Si Si O O Si O Si O O Si O O Si O Si O Si Si O Si Si Si O O O O O O O O Si O O O O Si O O O O O O O O O O O O O O O O O O Hf Hf O O O O O O O O O Hf O O O O O O O O Hf O O O Hf O Hf O O Hf O Hf Hf Hf O O O Hf O O Hf Hf O O Hf O O Hf Hf O O O Hf Hf O O Hf Hf O Hf O O O O Hf Hf O O Hf O O Be O Be O Be O Be O Be O Be Be O Be O Be O O Be Be O Be O O", "tags": "101111000111011101011101101001101000010001110000010101001001000001010111211112112111222122212111221211221122222222112222112121111211212112121221111111111111111111111111", "positions_angstrom": [[2.978, 7.424, 11.449], [4.583, 10.281, 6.344], [5.46, 6.162, 11.245], [10.362, 8.807, 10.29], [9.383, 9.935, 10.946], [8.214, 3.842, 10.286], [7.96, 3.932, 8.73], [3.571, 0.845, 5.586], [2.392, 4.998, 7.848], [3.214, 3.088, 11.235], [5.775, 6.974, 9.868], [8.376, 6.204, 12.048], [2.43, 1.911, 6.103], [2.728, 1.583, 11.611], [4.733, 3.206, 10.639], [2.892, 0.857, 10.136], [4.439, 0.126, 7.947], [1.379, 5.014, 15.024], [9.932, 1.533, 7.602], [8.842, 3.375, 11.692], [6.582, 1.519, 12.573], [4.142, 6.439, 12.287], [4.771, 2.489, 9.125], [10.208, 10.457, 13.935], [5.205, 4.692, 10.619], [3.667, 1.329, 8.749], [3.033, 6.638, 10.006], [2.744, 3.464, 5.675], [8.448, 7.494, 6.901], [5.958, 0.078, 11.993], [9.754, 1.358, 14.649], [3.612, 7.319, 6.631], [3.144, 1.201, 15.204], [7.721, 10.218, 6.162], [0.664, 5.128, 5.982], [2.115, 6.365, 8.68], [6.062, 6.389, 8.37], [1.3, 10.104, 14.331], [2.249, 4.91, 6.223], [8.604, 1.15, 8.456], [9.87, 1.815, 5.999], [3.535, 0.565, 12.624], [8.027, 9.191, 11.287], [8.916, 6.512, 10.546], [9.361, 3.34, 5.661], [0.924, 1.578, 5.534], [7.606, 2.42, 8.271], [9.434, 7.773, 8.179], [8.337, 8.736, 5.86], [9.954, 7.376, 9.638], [4.711, 6.505, 7.509], [6.711, 1.448, 14.179], [7.852, 10.403, 7.775], [5.584, 2.543, 11.837], [9.651, 4.77, 6.405], [9.295, 4.494, 7.977], [0.651, 6.355, 9.323], [6.132, 10.405, 5.817], [3.072, 6.178, 5.575], [8.55, 4.692, 12.616], [4.128, 8.732, 6.045], [7.008, 7.414, 7.595], [8.808, 6.131, 6.07], [6.715, 4.896, 8.359], [2.352, 7.602, 7.641], [10.105, 10.452, 12.322], [8.712, 0.802, 5.419], [3.828, 8.781, 11.412], [2.51, 1.845, 7.73], [9.126, 0.698, 9.923], [6.768, 6.406, 12.138], [10.406, 3.184, 11.724], [8.777, 1.578, 22.508], [0.613, 6.747, 17.916], [5.794, 10.2, 18.042], [7.301, 4.611, 18.371], [5.729, 6.775, 17.204], [8.747, 3.329, 20.553], [5.377, 4.192, 16.269], [0.366, 8.249, 16.419], [1.093, 8.564, 22.581], [9.022, 6.792, 17.654], [2.195, 5.552, 18.721], [10.252, 4.792, 18.852], [4.902, 5.067, 21.037], [8.781, 8.571, 22.517], [8.744, 10.318, 20.561], [7.384, 8.7, 18.39], [6.022, 3.32, 20.741], [3.532, 1.571, 22.519], [8.75, 6.829, 20.552], [1.956, 0.014, 17.176], [0.777, 6.823, 20.752], [1.571, 3.7, 18.218], [0.919, 6.364, 14.357], [5.421, 6.287, 14.714], [3.533, 8.562, 22.508], [7.491, 6.82, 22.134], [9.33, 0.124, 17.071], [10.157, 5.075, 21.039], [3.627, 7.931, 14.619], [2.541, 7.544, 17.296], [7.486, 3.324, 22.134], [3.498, 6.8, 20.559], [7.349, 6.701, 18.667], [0.328, 10.479, 18.298], [10.157, 8.57, 21.05], [3.492, 10.324, 20.563], [3.493, 3.311, 20.554], [3.531, 5.058, 22.514], [10.158, 1.572, 21.046], [1.091, 1.573, 22.576], [1.088, 5.073, 22.571], [7.489, 10.322, 22.142], [3.928, 6.748, 18.488], [7.721, 7.498, 15.424], [0.77, 3.322, 20.755], [2.242, 10.318, 22.151], [6.342, 8.568, 22.565], [0.771, 10.32, 20.768], [8.793, 3.301, 18.33], [5.509, 3.152, 18.051], [6.336, 5.071, 22.563], [7.007, 9.887, 16.271], [8.778, 5.079, 22.504], [5.766, 8.235, 15.208], [2.295, 8.897, 15.808], [5.578, 1.485, 16.543], [4.951, 1.388, 18.951], [2.241, 6.814, 22.144], [8.781, 8.654, 16.646], [6.735, 8.707, 13.558], [4.901, 1.572, 21.043], [7.362, 1.898, 18.044], [6.339, 1.577, 22.566], [10.415, 1.867, 18.95], [4.772, 8.586, 18.929], [4.909, 8.566, 21.041], [7.734, 1.323, 15.923], [6.017, 10.321, 20.757], [3.054, 4.952, 14.98], [2.241, 3.318, 22.142], [6.023, 6.817, 20.743], [1.025, 2.399, 16.654], [0.419, 7.028, 13.097], [8.054, 2.01, 12.116], [3.85, 4.052, 16.024], [1.638, 1.792, 12.819], [4.44, 10.028, 11.933], [9.23, 7.196, 13.039], [0.662, 2.975, 12.985], [8.98, 3.001, 16.339], [2.127, 1.378, 16.369], [4.477, 9.679, 16.352], [10.358, 2.633, 15.524], [3.997, 6.406, 14.106], [1.533, 7.393, 12.112], [6.891, 9.356, 12.195], [4.871, 5.025, 18.97], [4.466, 0.722, 15.831], [0.047, 8.582, 18.942], [9.195, 9.347, 14.567], [5.734, 5.647, 16.045], [2.442, 0.774, 13.835], [0.95, 5.061, 16.615], [8.272, 8.126, 14.016], [0.638, 3.675, 14.409], [3.372, 3.309, 17.356]]}, "structure_after_r2SCAN": {"cell_angstrom": [10.5, 10.5, 28.0], "elements": "Si Si Si O Si O Si O O O O Si Si Si Si O O Si O Si Si O O Si O Si O O Si O O Si O Si O Si Si O Si Si Si O O O O O O O O Si O O O O Si O O O O O O O O O O O O O O O O O O Hf Hf O O O O O O O O O Hf O O O O O O O O Hf O O O Hf O Hf O O Hf O Hf Hf Hf O O O Hf O O Hf Hf O O Hf O O Hf Hf O O O Hf Hf O O Hf Hf O Hf O O O O Hf Hf O O Hf O O Be O Be O Be O Be O Be O Be Be O Be O Be O O Be Be O Be O O", "tags": "101111000111011101011101101001101000010001110000010101001001000001010111211112112111222122212111221211221122222222112222112121111211212112121221111111111111111111111111", "positions_angstrom": [[3.062, 7.429, 11.397], [4.583, 10.281, 6.344], [5.542, 6.12, 11.225], [10.455, 8.783, 10.228], [9.467, 9.903, 10.877], [8.231, 3.84, 10.285], [7.96, 3.932, 8.73], [3.571, 0.845, 5.586], [2.392, 4.998, 7.848], [3.285, 3.052, 11.272], [5.813, 6.969, 9.874], [8.474, 6.136, 12.017], [2.43, 1.911, 6.103], [2.801, 1.539, 11.59], [4.782, 3.177, 10.637], [2.901, 0.831, 10.118], [4.439, 0.126, 7.947], [1.537, 4.915, 14.895], [9.932, 1.533, 7.602], [8.937, 3.336, 11.64], [6.682, 1.472, 12.496], [4.218, 6.42, 12.241], [4.771, 2.489, 9.125], [10.344, 10.382, 13.837], [5.249, 4.677, 10.602], [3.667, 1.329, 8.749], [3.066, 6.616, 9.979], [2.744, 3.464, 5.675], [8.448, 7.494, 6.901], [6.067, 0.044, 11.884], [9.888, 1.28, 14.548], [3.612, 7.319, 6.631], [3.297, 1.097, 15.115], [7.721, 10.218, 6.162], [0.664, 5.128, 5.982], [2.115, 6.365, 8.68], [6.062, 6.389, 8.37], [1.425, 10.018, 14.245], [2.249, 4.91, 6.223], [8.604, 1.15, 8.456], [9.87, 1.815, 5.999], [3.65, 0.52, 12.565], [8.128, 9.131, 11.22], [8.949, 6.479, 10.508], [9.361, 3.34, 5.661], [0.924, 1.578, 5.534], [7.606, 2.42, 8.271], [9.434, 7.773, 8.179], [8.337, 8.736, 5.86], [9.98, 7.359, 9.613], [4.711, 6.505, 7.509], [6.818, 1.34, 14.094], [7.852, 10.403, 7.775], [5.679, 2.513, 11.798], [9.651, 4.77, 6.405], [9.295, 4.494, 7.977], [0.661, 6.32, 9.321], [6.132, 10.405, 5.817], [3.072, 6.178, 5.575], [8.697, 4.638, 12.599], [4.128, 8.732, 6.045], [7.008, 7.414, 7.595], [8.808, 6.131, 6.07], [6.715, 4.896, 8.359], [2.352, 7.602, 7.641], [10.214, 10.409, 12.236], [8.712, 0.802, 5.419], [3.954, 8.754, 11.332], [2.51, 1.845, 7.73], [9.162, 0.682, 9.901], [6.862, 6.304, 12.111], [10.5, 3.117, 11.623], [8.974, 1.453, 22.365], [0.785, 6.63, 17.789], [5.977, 10.097, 17.928], [7.476, 4.48, 18.237], [5.9, 6.654, 17.058], [8.944, 3.204, 20.411], [5.56, 4.085, 16.111], [0.531, 8.141, 16.293], [1.29, 8.439, 22.438], [9.19, 6.66, 17.517], [2.379, 5.441, 18.606], [10.439, 4.668, 18.715], [5.099, 4.941, 20.895], [8.978, 8.445, 22.374], [8.941, 10.192, 20.419], [7.558, 8.566, 18.262], [6.218, 3.194, 20.598], [3.728, 1.445, 22.377], [8.947, 6.703, 20.409], [2.115, -0.086, 17.074], [0.974, 6.697, 20.609], [1.769, 3.605, 18.066], [1.081, 6.272, 14.24], [5.559, 6.204, 14.583], [3.73, 8.436, 22.365], [7.688, 6.694, 21.991], [9.502, 0.003, 16.953], [10.354, 4.949, 20.896], [3.778, 7.863, 14.515], [2.709, 7.435, 17.17], [7.683, 3.199, 21.991], [3.695, 6.674, 20.417], [7.522, 6.575, 18.528], [0.485, 10.359, 18.179], [10.354, 8.444, 20.908], [3.689, 10.198, 20.42], [3.69, 3.185, 20.411], [3.728, 4.932, 22.371], [10.355, 1.446, 20.903], [1.288, 1.447, 22.433], [1.285, 4.947, 22.429], [7.686, 10.196, 21.999], [4.106, 6.632, 18.339], [7.863, 7.403, 15.301], [0.966, 3.196, 20.612], [2.439, 10.192, 22.008], [6.539, 8.442, 22.423], [0.968, 10.194, 20.625], [8.974, 3.179, 18.195], [5.7, 3.053, 17.902], [6.533, 4.945, 22.42], [7.172, 9.784, 16.169], [8.975, 4.953, 22.362], [5.907, 8.146, 15.115], [2.447, 8.805, 15.702], [5.749, 1.389, 16.43], [5.141, 1.28, 18.822], [2.438, 6.688, 22.002], [8.947, 8.534, 16.521], [6.846, 8.66, 13.465], [5.098, 1.446, 20.901], [7.551, 1.77, 17.924], [6.536, 1.452, 22.424], [10.584, 1.741, 18.82], [4.964, 8.458, 18.797], [5.106, 8.44, 20.898], [7.903, 1.214, 15.804], [6.214, 10.195, 20.614], [3.204, 4.819, 14.85], [2.438, 3.192, 22.0], [6.22, 6.691, 20.6], [1.186, 2.306, 16.519], [0.531, 6.992, 13.032], [8.156, 1.974, 12.07], [4.033, 3.924, 15.862], [1.702, 1.698, 12.783], [4.553, 10.006, 11.845], [9.35, 7.14, 12.974], [0.738, 2.895, 12.895], [9.135, 2.912, 16.216], [2.276, 1.271, 16.265], [4.64, 9.593, 16.25], [10.504, 2.549, 15.408], [4.146, 6.36, 13.968], [1.629, 7.45, 12.076], [6.98, 9.312, 12.1], [5.062, 4.914, 18.83], [4.633, 0.629, 15.72], [0.211, 8.458, 18.81], [9.321, 9.28, 14.469], [5.913, 5.539, 15.884], [2.558, 0.686, 13.769], [1.137, 4.963, 16.494], [8.384, 8.08, 13.912], [0.748, 3.601, 14.301], [3.561, 3.2, 17.214]]}, "run_times": ["melt and quench of 2 cells with the learned potential PET-MAD, 64 runs (168 atoms): 2,757 to 4,748 s each on 4 vCPUs (AMD EPYC, Intel Xeon).", "r²SCAN relaxation, 128 runs (168 atoms): 110 to 756 s each on 16 vCPUs (AMD EPYC, Intel Xeon).", "HSE06 single point, 4 runs (168 atoms): 396 to 638 s each on 16 vCPUs (AMD EPYC, Intel Xeon)."]}